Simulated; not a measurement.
{"formula": "K3LiTh2O6", "space_group": "C2/m", "property": "electric field gradients and quadrupole couplings", "method": {"name": "r²SCAN", "program": "dft", "known_error": "In our tests on 74 crystals, 83 quadrupole couplings of various elements lay typically 10% from the measured ones, and within 25% four times in five, though small ones can be far off."}, "notes": ["The gradients are for atoms at rest. Vzz is the tensor's principal value of largest size. A coupling is the size of eQVzz/h, for the isotope's tabulated quadrupole moment Q (Stone, IAEA, INDC(NDS)-0833, 2021). A site's number counts its element's sites in the structure's order.", "Spin–orbit coupling is left out, which can move the gradients at and beside Th. In our tests it moved some heavy elements' by next to nothing, and Bi's in Bi₂Se₃ by over half.", "We haven't compared a gradient at Th with measurement, so the known error doesn't cover it.", "The remaining notes are on the crystal's structure and ground state.", "The gap in r²SCAN is typically 20 to 30% too narrow, by our tests.", "With spin–orbit coupling a gap in r²SCAN is usually too narrow, so it needn't be nearer the real one than the gap without."], "caution": "Some of these results are doubtful; see the notes after them.", "values": {"sites": {"K1": {"Vzz_1e21_V_per_m2": -3.2, "asymmetry": 0.12, "isotope": "39K", "quadrupole_coupling_size_MHz": 4.66, "highest_NQR_line_MHz": 2.34}, "K2": {"Vzz_1e21_V_per_m2": -3.05, "asymmetry": 0.03, "isotope": "39K", "quadrupole_coupling_size_MHz": 4.45, "highest_NQR_line_MHz": 2.23}, "Li": {"Vzz_1e21_V_per_m2": 0.08, "asymmetry": 0.49, "Vzz_axis": "at 70° to its shortest bond (to O)", "isotope": "7Li", "quadrupole_coupling_size_MHz": 0.077, "highest_NQR_line_MHz": 0.04}, "Th": {"Vzz_1e21_V_per_m2": 40.3, "asymmetry": 0.09, "isotope": "229Th", "quadrupole_coupling_size_MHz": 3032, "highest_NQR_line_MHz": 908}, "O1": {"Vzz_1e21_V_per_m2": 1.91, "asymmetry": 0.77, "isotope": "17O", "quadrupole_coupling_size_MHz": 1.18, "highest_NQR_line_MHz": 0.324}, "O2": {"Vzz_1e21_V_per_m2": 1.92, "asymmetry": 0.89, "isotope": "17O", "quadrupole_coupling_size_MHz": 1.19, "highest_NQR_line_MHz": 0.32}}}, "structure": {"cell": {"a": 6.215, "b": 10.812, "c": 6.518, "beta": 108}, "sites": [["K", "2a", 0, 0, 0], ["K", "4g", 0, 0.3465, 0], ["Li", "2d", 0, 0.5, 0.5], ["Th", "4h", 0, 0.1671, 0.5], ["O", "4i", 0.2082, 0, 0.69], ["O", "8j", 0.245, 0.3192, 0.697]], "relaxed_in": "r²SCAN", "starting_structure": "a calculated one from the Alexandria database"}, "ground_state": {"method": "r²SCAN", "program": "dft", "energy_above_hull_meV_per_atom": 80, "magnetic_order": "none"}, "notes_on_the_results": {"notes": ["Where the asymmetry is near 1, Vzz's sign and axis say little."]}, "run_times": {"this_property": ["r²SCAN single point with electric field gradients (12 atoms, 192 k-points): 8 s on 4 vCPUs (AMD EPYC)."]}}